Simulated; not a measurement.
{"material": "amorphous SiO₂/largely crystalline HfO₂ with an oxide layer of 75% Li and 25% Al", "family": "dipole layers between amorphous silica and largely crystalline hafnia", "design": {"dopant": "Al", "codopant": "Li", "share": 75}, "added_cations_1e14_per_cm2": {"Al": 1.81, "Li": 5.44}, "method": "Learned potentials made this structure. NEP89 quenched the two films, and PET-MAD relaxed them, and then, with every mass set to 25 u, melted the middle of the stack at 5000 K, held it at 3200 K for 4.5 ps, cooled it to 1400 K in 9 ps and then to 100 K, and relaxed it. r²SCAN at 500 eV (PAW, Γ point, dipole correction) then relaxed it for up to 12 steps, towards 0.12 eV/Å. Atoms tagged 0 stayed where the potentials put them, and those tagged 2 moved as one body. The undoped stacks' and crystalline oxides' values were calculated beforehand in the DFT code, with the same PAW files. A threshold shift is the vacuum step of a blank, which is the same stack with a layer of HfO₂, less this stack's.", "check_against_measurements": "This method missed its check: for six elements, differences between mean shifts were 0.32 V off, where 0.25 was allowed and predicting no change gives 0.44. That supports a large change's direction, and not its size. The other quantities are unchecked. Measured with Al alone, in other stacks: +40 mV for each 10¹⁴/cm² (Suarez-Segovia et al., IEEE Electron Device Letters), and +0.12 V for 0.56 nm of its oxide (Zheng et al., IEEE Transactions on Electron Devices, 2022). No measured shift was compared for Li.", "limits": "There is no silicon channel, gate metal or fixed charge, and the layer was put at the interface by hand. The potentials have no explicit long-range electrostatics. PET-MAD's energies favour large dipoles more than r²SCAN's do, so it probably exaggerates differences between layers. The slab's free faces can set its gap. The melt's height is fixed by an assumed volume for each oxide, which the added thickness mostly repeats.", "note": "This is one small glass. Its step scatters from glass to glass by 0.6 to 1.2 V, depending on the layer, so only the mean of many is a prediction. A state's shares are as the DFT code divides it among the atoms, and another division would give other shares.", "zero_of_the_shifts": "The blank only adds HfO₂ to HfO₂, which should shift nothing, yet its vacuum step lies 0.26 ± 0.05 V from that of the stack with no layer, for an unknown cause. So the zero of these shifts is unsure by about that much, and those from the blank were mostly more negative than the measured ones.", "threshold_shift_of_all_cells_V": {"mean": -0.633, "standard_error": 0.081, "cells": 126, "mean_from_the_stack_with_no_layer": -0.372}, "r2SCAN": {"vacuum_step_hafnia_less_silica_eV": -1.255, "slab_gap_eV": 3.934, "highest_filled_state_shares": {"Si": 0.0, "O": 0.94, "Hf": 0.04, "Li": 0.01, "Al": 0.0}, "lowest_empty_state_shares": {"Si": 0.0, "O": 0.4, "Hf": 0.6, "Li": 0.0, "Al": 0.0}, "threshold_shift_V": -0.164, "largest_force_left_eV_per_angstrom": 0.613, "dopants": {"Al": {"effective_coordination_number": 4.32, "oxygen_bond_angstrom": 1.796, "share_of_its_oxygens_on_Si": 0.57, "share_of_its_oxygens_on_Hf": 0.43}, "Li": {"effective_coordination_number": 3.22, "oxygen_bond_angstrom": 1.952, "share_of_its_oxygens_on_Si": 0.4, "share_of_its_oxygens_on_Hf": 0.75}}, "Si_O_Si_bridges": 42, "oxygens_on_one_Si": 12, "O_O_bonds": 0}, "structure_from_the_learned_potentials": {"cell_angstrom": [10.5, 10.5, 28.0], "elements": "Si O O Si Si Si Si O O Si Si O Si O O O O O O Si O O Si O O O O Si O Si O Si O O O O O O Si O O O Si O Si O Si Si O Si O Si Si O O Si O O O O O O O Si O Si O O O O O O O O O Hf Hf Hf O O O Hf O Hf O Hf O Hf Hf Hf O O O Hf O O Hf Hf O O Hf Hf O O O Hf O O Hf O O Hf O O O O O Hf Hf O O Hf O O Hf O O Hf Hf O O O O O O O O O O O Hf O O O O O Li O O Li O Li Li Al Li Al O Li", "tags": "00011000001101010111011001100101111101110100111110001101111001001010101012121222221222212211211211212121112211121121212211221222211121121121112211111111111111", "positions_angstrom": [[0.76, 0.581, 6.11], [4.452, 4.374, 8.276], [8.65, 3.185, 6.999], [5.554, 0.88, 13.437], [9.586, 3.416, 10.477], [4.683, 7.5, 6.81], [5.706, 1.906, 6.203], [0.191, 9.733, 6.817], [2.17, 0.05, 5.458], [8.631, 1.666, 6.41], [6.329, 6.935, 10.837], [4.783, 6.673, 10.422], [9.533, 9.768, 7.959], [10.134, 7.721, 14.784], [4.379, 6.017, 6.197], [0.495, 3.862, 11.085], [1.183, 1.844, 7.035], [1.838, 4.639, 13.075], [8.425, 3.818, 11.531], [5.148, 9.223, 15.312], [5.341, 3.475, 5.938], [5.73, 10.188, 9.597], [8.209, 5.065, 12.545], [3.704, 10.429, 7.713], [3.813, 7.754, 8.165], [2.762, 10.13, 11.916], [9.574, 5.978, 12.619], [9.352, 4.511, 7.603], [2.787, 3.875, 6.299], [1.918, 3.711, 11.769], [4.206, 8.718, 5.819], [8.826, 3.647, 15.103], [10.329, 10.074, 9.367], [7.835, 4.47, 14.019], [8.184, 10.102, 10.497], [3.846, 8.294, 15.433], [7.197, 1.58, 5.66], [6.424, 8.431, 11.43], [3.178, 4.389, 9.33], [6.946, 5.939, 11.952], [8.646, 0.603, 7.652], [3.287, 4.085, 10.911], [1.56, 3.396, 7.247], [2.054, 3.38, 8.792], [3.446, 7.14, 9.607], [4.723, 10.08, 13.992], [1.886, 8.737, 11.836], [3.282, 1.147, 11.562], [2.501, 8.048, 10.525], [7.62, 7.162, 7.958], [9.89, 1.242, 5.417], [4.726, 0.668, 8.743], [6.661, 9.954, 10.927], [4.386, 1.694, 12.644], [8.622, 8.436, 7.955], [9.553, 0.48, 10.519], [7.264, 6.827, 9.507], [3.822, 1.273, 10.006], [6.268, 1.523, 14.713], [9.582, 4.357, 9.199], [0.354, 4.46, 6.968], [2.053, 2.109, 11.948], [4.675, 0.869, 5.483], [4.265, 4.461, 6.652], [10.066, 0.885, 11.961], [3.661, 10.243, 6.088], [2.536, 5.866, 9.249], [8.454, 5.859, 7.374], [1.896, 7.959, 13.304], [5.608, 1.663, 7.82], [6.589, 8.553, 15.106], [6.298, 7.531, 7.071], [5.037, 3.1, 16.758], [6.783, 1.44, 22.581], [2.931, 5.176, 17.939], [5.345, 1.439, 21.055], [6.362, 1.559, 16.809], [0.101, 4.935, 21.051], [6.458, 10.188, 20.768], [9.228, 4.933, 22.519], [3.932, 6.695, 20.576], [0.095, 1.439, 21.052], [7.744, 3.362, 16.343], [5.343, 8.44, 21.061], [3.93, 10.192, 20.573], [7.931, 10.188, 22.153], [9.19, 3.179, 20.568], [6.343, 6.601, 18.286], [7.933, 6.687, 22.153], [7.934, 3.184, 22.151], [0.25, 8.832, 11.848], [7.971, 5.295, 18.399], [3.972, 8.444, 22.533], [8.786, 3.412, 18.456], [2.1, 2.82, 18.169], [9.184, 6.689, 20.568], [4.045, 9.921, 18.382], [9.042, 10.442, 18.437], [1.531, 8.44, 22.58], [10.374, 1.34, 18.911], [2.681, 6.689, 22.158], [1.055, 1.437, 16.984], [6.466, 3.187, 20.76], [9.065, 9.919, 14.016], [5.282, 6.262, 16.681], [3.99, 3.39, 18.42], [1.217, 3.187, 20.76], [6.789, 4.935, 22.581], [0.627, 6.044, 14.1], [2.963, 8.107, 18.085], [10.121, 3.033, 17.079], [2.682, 3.187, 22.154], [4.954, 1.368, 18.76], [5.513, 8.387, 18.925], [1.21, 6.689, 20.767], [10.216, 8.57, 18.974], [1.208, 10.19, 20.767], [1.174, 4.45, 17.017], [2.678, 10.19, 22.157], [9.224, 8.439, 22.523], [9.433, 2.33, 14.44], [8.449, 8.945, 15.667], [3.974, 1.44, 22.529], [3.939, 3.186, 20.572], [9.626, 6.71, 18.377], [6.458, 6.69, 20.769], [1.537, 4.936, 22.58], [0.095, 8.44, 21.053], [5.35, 4.936, 21.056], [2.192, 5.602, 15.404], [10.044, 4.803, 15.289], [0.687, 6.572, 17.218], [9.18, 10.19, 20.566], [10.46, 4.816, 18.922], [2.398, 0.113, 17.601], [6.784, 8.438, 22.583], [5.345, 4.939, 19.008], [7.702, 10.383, 16.827], [1.531, 1.442, 22.582], [7.716, 1.7, 18.471], [3.323, 6.776, 16.635], [1.728, 2.837, 15.726], [3.977, 4.938, 22.525], [9.224, 1.434, 22.526], [10.22, 10.19, 16.832], [8.11, 7.631, 17.36], [2.588, 6.635, 19.262], [1.0, 0.02, 14.242], [5.099, 10.268, 16.612], [2.686, 3.772, 14.536], [6.492, 0.423, 12.198], [6.122, 4.462, 15.951], [9.657, 7.426, 11.292], [0.175, 9.026, 13.71], [1.189, 8.966, 17.672], [10.037, 0.922, 13.687], [9.35, 1.956, 9.863], [2.765, 9.743, 14.204]]}, "structure_after_r2SCAN": {"cell_angstrom": [10.5, 10.5, 28.0], "elements": "Si O O Si Si Si Si O O Si Si O Si O O O O O O Si O O Si O O O O Si O Si O Si O O O O O O Si O O O Si O Si O Si Si O Si O Si Si O O Si O O O O O O O Si O Si O O O O O O O O O Hf Hf Hf O O O Hf O Hf O Hf O Hf Hf Hf O O O Hf O O Hf Hf O O Hf Hf O O O Hf O O Hf O O Hf O O O O O Hf Hf O O Hf O O Hf O O Hf Hf O O O O O O O O O O O Hf O O O O O Li O O Li O Li Li Al Li Al O Li", "tags": "00011000001101010111011001100101111101110100111110001101111001001010101012121222221222212211211211212121112211121121212211221222211121121121112211111111111111", "positions_angstrom": [[0.76, 0.581, 6.11], [4.452, 4.374, 8.276], [8.65, 3.185, 6.999], [5.729, 0.67, 13.388], [9.485, 3.367, 10.452], [4.683, 7.5, 6.81], [5.706, 1.906, 6.203], [0.191, 9.733, 6.817], [2.17, 0.05, 5.458], [8.631, 1.666, 6.41], [6.336, 6.863, 10.821], [4.827, 6.501, 10.351], [9.533, 9.768, 7.959], [10.446, 7.576, 14.761], [4.379, 6.017, 6.197], [0.461, 3.533, 11.021], [1.183, 1.844, 7.035], [1.694, 4.701, 12.943], [8.388, 3.85, 11.524], [5.424, 8.82, 15.063], [5.341, 3.475, 5.938], [5.776, 10.164, 9.517], [8.166, 5.02, 12.62], [3.704, 10.429, 7.713], [3.813, 7.754, 8.165], [2.836, 10.224, 11.876], [9.502, 5.904, 12.862], [9.352, 4.511, 7.603], [2.787, 3.875, 6.299], [1.871, 3.709, 11.717], [4.206, 8.718, 5.819], [8.794, 3.334, 14.94], [10.374, 10.116, 9.317], [7.726, 4.266, 14.032], [8.27, 9.897, 10.492], [4.214, 7.793, 15.22], [7.197, 1.58, 5.66], [6.332, 8.383, 11.361], [3.169, 4.406, 9.312], [6.937, 5.93, 12.001], [8.646, 0.603, 7.652], [3.249, 4.104, 10.89], [1.56, 3.396, 7.247], [2.054, 3.38, 8.792], [3.507, 7.095, 9.596], [4.935, 9.801, 13.842], [2.09, 8.76, 11.855], [3.42, 1.211, 11.618], [2.733, 8.076, 10.569], [7.62, 7.162, 7.958], [9.89, 1.242, 5.417], [4.726, 0.668, 8.743], [6.706, 9.865, 10.828], [4.543, 1.598, 12.753], [8.622, 8.436, 7.955], [9.553, 0.421, 10.485], [7.283, 6.797, 9.502], [3.92, 1.333, 10.044], [6.543, 1.166, 14.654], [9.582, 4.357, 9.199], [0.354, 4.46, 6.968], [2.257, 2.199, 12.156], [4.675, 0.869, 5.483], [4.265, 4.461, 6.652], [10.287, 0.736, 11.844], [3.661, 10.243, 6.088], [2.514, 5.881, 9.231], [8.454, 5.859, 7.374], [2.278, 8.206, 13.389], [5.608, 1.663, 7.82], [6.873, 8.203, 14.797], [6.298, 7.531, 7.071], [5.264, 2.623, 16.568], [7.146, 0.93, 22.343], [3.208, 4.712, 17.766], [5.708, 0.929, 20.817], [6.608, 1.098, 16.744], [0.463, 4.424, 20.813], [6.82, 9.678, 20.53], [9.591, 4.423, 22.281], [4.294, 6.184, 20.338], [0.458, 0.928, 20.814], [7.935, 2.933, 16.28], [5.705, 7.93, 20.823], [4.292, 9.682, 20.335], [8.293, 9.677, 21.915], [9.552, 2.669, 20.33], [6.679, 6.095, 18.053], [8.296, 6.177, 21.916], [8.296, 2.674, 21.913], [0.464, 8.682, 11.904], [8.323, 4.832, 18.227], [4.334, 7.934, 22.295], [9.136, 2.93, 18.234], [2.434, 2.27, 17.83], [9.546, 6.179, 20.331], [4.305, 9.395, 18.129], [9.358, 9.995, 18.263], [1.894, 7.929, 22.342], [10.734, 0.819, 18.695], [3.043, 6.179, 21.92], [1.323, 0.888, 16.542], [6.829, 2.677, 20.522], [9.304, 9.67, 13.9], [5.629, 5.736, 16.445], [4.263, 2.916, 18.211], [1.579, 2.676, 20.522], [7.152, 4.425, 22.343], [0.66, 5.745, 14.402], [3.236, 7.588, 17.836], [10.432, 2.458, 16.853], [3.045, 2.676, 21.916], [5.277, 0.868, 18.537], [5.805, 7.875, 18.679], [1.572, 6.178, 20.529], [10.603, 8.024, 18.728], [1.57, 9.68, 20.529], [1.527, 3.874, 16.805], [3.041, 9.68, 21.919], [9.586, 7.929, 22.286], [9.37, 2.124, 14.119], [8.684, 8.588, 15.501], [4.336, 0.929, 22.292], [4.301, 2.675, 20.334], [9.936, 6.221, 18.093], [6.821, 6.18, 20.532], [1.899, 4.426, 22.342], [0.457, 7.929, 20.815], [5.712, 4.426, 20.819], [2.538, 5.094, 15.222], [10.025, 4.393, 15.236], [0.822, 6.028, 16.676], [9.542, 9.679, 20.328], [10.825, 4.35, 18.658], [2.693, -0.41, 17.236], [7.146, 7.928, 22.346], [5.677, 4.442, 18.777], [7.928, 9.928, 16.733], [1.894, 0.932, 22.344], [8.05, 1.24, 18.344], [3.698, 6.263, 16.385], [1.97, 2.451, 15.409], [4.34, 4.428, 22.288], [9.586, 0.924, 22.288], [10.44, 9.676, 16.617], [8.398, 7.161, 17.133], [2.96, 6.146, 19.046], [1.115, 0.037, 14.389], [5.382, 9.79, 16.417], [2.805, 3.417, 14.147], [6.596, 0.383, 12.059], [6.253, 3.987, 15.671], [9.629, 7.455, 11.686], [0.516, 8.898, 13.769], [1.481, 8.497, 17.402], [10.119, 0.728, 13.558], [9.1, 1.894, 9.947], [3.033, 9.738, 14.14]]}, "run_times": ["melt and quench of 2 cells with the learned potential PET-MAD, 64 runs (158 atoms): 1,994 to 8,509 s each on 4 vCPUs (AMD EPYC, Intel Xeon).", "r²SCAN relaxation, 126 runs (158 atoms): 89 to 1,089 s each on 16 vCPUs (AMD EPYC, Intel Xeon).", "HSE06 single point, 4 runs (158 atoms): 384 to 628 s each on 16 vCPUs (AMD EPYC, Intel Xeon)."]}